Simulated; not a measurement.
{"formula": "Ga5P3Te2S", "space_group": "Pmm2", "property": "infrared spectrum", "method": {"name": "r²SCAN, from the harmonic vibrations at Γ and the Born charges", "program": "dft", "known_error": "In our tests of r²SCAN on 200 measured infrared and Raman lines of 41 crystals, half of the frequencies were within 1.6% and nine in ten within 7%, soft ones worst, but no intensity was compared with a measurement."}, "notes": ["By symmetry, the optical modes are 4A2, seen in Raman spectra alone; and 10A1 + 6B1 + 10B2, seen in both Raman and infrared spectra.", "Only a few kinds of bond are examined in naming a mode's motion, so it may also stretch others.", "The lines are at their harmonic, transverse frequencies. Stability away from Γ wasn't calculated. Intensities are areas, averaged over directions and for a mole of the formula as it's written. A relative one has the largest as 100, and is null where symmetry forbids the line. Brackets give the direction of the field that is absorbed. Only the main shares of the kinetic energy are given.", "The values leave out spin–orbit coupling."], "caution": "The crystal's structure or ground state is in some doubt; see the notes after the results.", "values": {"infrared_active_lines": 26, "strongest_line_cm-1": 342, "its_intensity_km_per_mol": 734, "total_intensity_km_per_mol": 3203, "highest_polar_longitudinal_frequency_cm-1": 392, "lines": [{"frequency_cm-1": 46, "symmetry": "A2", "relative_intensity": null, "raman_active": true, "kinetic_energy": "Te 57%, Ga 39%"}, {"frequency_cm-1": 61, "symmetry": "B2 (∥ b)", "relative_intensity": 0, "raman_active": true, "kinetic_energy": "Te 57%, Ga 36%"}, {"frequency_cm-1": 69, "symmetry": "B1 (∥ a)", "relative_intensity": 0, "raman_active": true, "kinetic_energy": "Ga 60%, Te 24%, P 15%"}, {"frequency_cm-1": 87, "symmetry": "B2 (∥ b)", "relative_intensity": 0, "raman_active": true, "kinetic_energy": "Ga 60%, Te 28%"}, {"frequency_cm-1": 90, "symmetry": "B1 (∥ a)", "relative_intensity": 6, "raman_active": true, "kinetic_energy": "S 93%"}, {"frequency_cm-1": 93, "symmetry": "A2", "relative_intensity": null, "raman_active": true, "kinetic_energy": "Ga 75%, P 19%"}, {"frequency_cm-1": 94, "symmetry": "A1 (∥ c)", "relative_intensity": 1, "raman_active": true, "kinetic_energy": "Ga 51%, Te 35%"}, {"frequency_cm-1": 104, "symmetry": "A1 (∥ c)", "relative_intensity": 0, "raman_active": true, "kinetic_energy": "Te 63%, Ga 30%"}, {"frequency_cm-1": 105, "symmetry": "B1 (∥ a)", "relative_intensity": 0, "raman_active": true, "kinetic_energy": "Ga 80%, P 18%"}, {"frequency_cm-1": 130, "symmetry": "B2 (∥ b)", "relative_intensity": 0, "raman_active": true, "kinetic_energy": "Ga 73%, P 15%"}, {"frequency_cm-1": 144, "symmetry": "B2 (∥ b)", "relative_intensity": 0, "raman_active": true, "kinetic_energy": "Ga 70%"}, {"frequency_cm-1": 145, "symmetry": "A1 (∥ c)", "relative_intensity": 4, "raman_active": true, "kinetic_energy": "Ga 75%, S 16%"}, {"frequency_cm-1": 183, "symmetry": "A1 (∥ c)", "relative_intensity": 2, "raman_active": true, "kinetic_energy": "Ga 56%, Te 26%"}, {"frequency_cm-1": 187, "symmetry": "B1 (∥ a)", "relative_intensity": 33, "raman_active": true, "kinetic_energy": "Ga 61%, Te 38%"}, {"frequency_cm-1": 188, "symmetry": "A2", "relative_intensity": null, "raman_active": true, "kinetic_energy": "Ga 63%, Te 36%"}, {"frequency_cm-1": 199, "symmetry": "B2 (∥ b)", "relative_intensity": 5, "raman_active": true, "kinetic_energy": "Ga 51%, Te 43%"}, {"frequency_cm-1": 211, "symmetry": "B2 (∥ b)", "relative_intensity": 4, "raman_active": true, "kinetic_energy": "Ga 85%"}, {"frequency_cm-1": 218, "symmetry": "A1 (∥ c)", "relative_intensity": 8, "raman_active": true, "kinetic_energy": "Ga 59%, Te 36%"}, {"frequency_cm-1": 233, "symmetry": "A1 (∥ c)", "relative_intensity": 1, "raman_active": true, "kinetic_energy": "Ga 96%"}, {"frequency_cm-1": 323, "symmetry": "B2 (∥ b)", "relative_intensity": 6, "raman_active": true, "kinetic_energy": "P 87%", "motion": "stretches Ga–P"}, {"frequency_cm-1": 326, "symmetry": "A1 (∥ c)", "relative_intensity": 23, "raman_active": true, "kinetic_energy": "S 57%, Ga 32%", "motion": "stretches Ga–S"}, {"frequency_cm-1": 334, "symmetry": "A2", "relative_intensity": null, "raman_active": true, "kinetic_energy": "P 78%, Ga 22%", "motion": "stretches Ga–P"}, {"frequency_cm-1": 336, "symmetry": "B1 (∥ a)", "relative_intensity": 20, "raman_active": true, "kinetic_energy": "P 81%, Ga 19%", "motion": "stretches Ga–P"}, {"frequency_cm-1": 338, "symmetry": "B1 (∥ a)", "relative_intensity": 78, "raman_active": true, "kinetic_energy": "P 73%, Ga 27%", "motion": "stretches Ga–P"}, {"frequency_cm-1": 342, "symmetry": "B2 (∥ b)", "relative_intensity": 100, "raman_active": true, "kinetic_energy": "P 69%, Ga 24%", "motion": "stretches Ga–P"}, {"frequency_cm-1": 342, "symmetry": "A1 (∥ c)", "relative_intensity": 55, "raman_active": true, "kinetic_energy": "P 85%", "motion": "stretches Ga–P"}, {"frequency_cm-1": 352, "symmetry": "A1 (∥ c)", "relative_intensity": 19, "raman_active": true, "kinetic_energy": "P 71%, Ga 23%", "motion": "stretches Ga–P"}, {"frequency_cm-1": 372, "symmetry": "B2 (∥ b)", "relative_intensity": 54, "raman_active": true, "kinetic_energy": "P 49%, S 31%, Ga 19%", "motion": "stretches Ga–P and Ga–S"}, {"frequency_cm-1": 375, "symmetry": "A1 (∥ c)", "relative_intensity": 15, "raman_active": true, "kinetic_energy": "P 83%, Ga 16%", "motion": "stretches Ga–P"}, {"frequency_cm-1": 383, "symmetry": "B2 (∥ b)", "relative_intensity": 0, "raman_active": true, "kinetic_energy": "P 39%, S 37%, Ga 23%", "motion": "stretches Ga–P and Ga–S"}]}, "structure": {"cell": {"a": 3.966, "b": 11.694, "c": 5.599}, "sites": [["Ga", "1a", 0, 0, 0], ["Ga", "2g", 0, 0.3396, 0.0405], ["Ga", "2h", 0.5, 0.1565, 0.4978], ["P", "1c", 0.5, 0, 0.7597], ["P", "2g", 0, 0.1634, 0.2579], ["Te", "2h", 0.5, 0.3485, 0.7338], ["S", "1b", 0, 0.5, 0.2634]], "relaxed_in": "r²SCAN", "starting_structure": "a calculated one, made by putting other elements into a structure from the Materials Project or the Crystallography Open Database and relaxing it with the learned potential PET-OMat"}, "ground_state": {"method": "r²SCAN", "program": "dft", "energy_above_hull_meV_per_atom": 46, "magnetic_order": "none"}, "notes_on_the_results": {"notes": ["The Born charges, as means over directions and each element's atoms, are 2.34 for Ga, −2.16 for P, −1.49 for Te and −2.26 for S. A line's dipole needn't follow from the mean Born charges, since their principal values run from −2.06 to −0.49 for Te and from −3.67 to −1.15 for S.", "The remaining notes are on the crystal's structure and ground state.", "Without spin–orbit coupling, a narrow gap in r²SCAN of a compound of Sb, Te, Hg or Tl can be too wide as well as too narrow."]}, "run_times": {"this_property": ["r²SCAN DFPT Γ-point phonons, permittivity and Born charges with their ground state (11 atoms, 100 k-points, 650-point k-mesh for the density and further k-points of its own for the field's response): 1.9 min on 16 vCPUs (AMD EPYC)."]}}